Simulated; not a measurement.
{"material": "amorphous InTaO₄ on monolayer MoS₂", "family": "amorphous insulators on monolayer channels", "design": {"channel": "MoS2", "host": "In", "guest": "Ta", "share": 0.5, "nitrogen": 0}, "what": "one periodic stack of amorphous InTaO₄ and monolayer MoS₂, with two interfaces", "formula": "In19Mo12Ta19H8O80S24", "method": "A stack is periodic, with one perfect trigonal prismatic sheet of 12 formula units between the two faces of a film of the insulator. The film was melted and quenched alone by the learned potential PET-MAD, with every mass set to 25 u, and four hydrogens on each face, which extra anions balance (two H₂O in an oxide). Restraints kept it within 21 Å, the anions apart, and each hydrogen on an anion near its face. That potential, with D3's dispersion, laid the sheet on the film and set the stack's height. Then r²SCAN+rVV10 relaxed its atoms for up to about eight steps at Γ, and r²SCAN at one other k-point lined up the sheet and the film's middle by the potentials at their atoms. The insulator's edges are medians over 6 cells of the glass alone, which PET-MAD quenched and r²SCAN relaxed. They are from PBE0 with 1/ε∞ of exact exchange, in one snapshot of PET-MAD's zero-point and 300 K vibrations. The sheet is cut from the 2H crystal, as r²SCAN+rVV10 relaxes that. Its edges are the free sheet's in HSE06, each moved as spin–orbit coupling moves r²SCAN's. The code is our DFT code, but for the crystal, the spin–orbit shifts and the glass's ε∞, which are VASP's.", "check_against_measurements": {"summary": "This method failed its check, against 20 barriers for holes by photoemission on MoS₂ and WS₂ of one or more layers. A change of insulator was 1.31 eV off (root mean square), where 0.5 was allowed and predicting no change gives 1.28. The values were 1.0 eV off, and the worst, one each of TiO₂ and ZnO, 2.5 eV. Three changes of channel on silica were 0.95 eV off, against 0.57. Six conduction edges by internal photoemission were from 0.4 eV too low to 1.4 eV too high. These figures are from before hydrogen was tethered to the anions in the melt. The channel's gap, which the barrier for electrons subtracts, is unchecked, as are the density, the permittivity and the bonds.", "properties": {}}, "caveats": ["The barriers rest on the dipoles of the film's faces, which the potential and the assumed amount of hydrogen set, and the standard errors leave that out. The potential feels no long-range field, and nothing keeps a film unpolarised. So a stack's barriers are for the film's middle, between faces whose own can differ by 2 eV. An insulator that is grown on a sheet may meet it quite differently, and its screening of the sheet's gap isn't included.", "A stack has a gap if r²SCAN gives it over 0.3 eV at its one k-point. The others are averaged in, and the mean is unsound if they are the majority.", "By our own rule, a cell is partly crystallised if its cations' strongest Bragg peak is over half a perfect crystal's. Glassy ones have 0.15 to 0.4 of it, and some lie between.", "The hybrid's gaps of these glasses can miss those of real films by about 2 eV either way. Silica's is 9.9 eV against a measured 8.9 (Afanas'ev and Stesmans, 2000).", "The quick quench leaves defects in some films, such as molecules of water, or silicon with under four anions."], "this_stack": {"electron_barrier_ev": 0.61, "hole_barrier_ev": 2.016, "r2scan_gap_at_one_k_point_ev": 2.14}, "mean_of_all_stacks": {"electron_barrier_ev": 0.655, "hole_barrier_ev": 1.969, "percent_with_a_gap": 100.0}, "partly_crystallised": false, "strongest_bragg_peak_of_the_cations": 0.335, "closest_pair_across_without_hydrogen": {"atoms": "S–O", "angstrom": 3.02}, "hydrogens_on_no_anion": 0, "oxygens_with_two_or_more_hydrogens": 0, "quench_ps": 14.7, "structure_from_learned_potential": {"lattice_angstrom": [[11.0, 0.0, 0.0], [-5.5, 9.526, 0.0], [0.0, 0.0, 27.362]], "sites_fractional": [["Mo", 0.1683, 0.6641, 0.0608], ["S", 0.8345, 0.3311, 0.0036], ["S", 0.8351, 0.33, 0.1162], ["Mo", 0.3327, 0.9952, 0.0604], ["S", 0.0012, 0.6641, 0.0043], ["S", 0.0022, 0.6643, 0.1179], ["Mo", 0.1672, 0.1632, 0.0609], ["S", 0.8339, 0.8297, 0.0046], ["S", 0.8351, 0.8316, 0.1182], ["Mo", 0.3341, 0.4971, 0.0612], ["S", 0.001, 0.1623, 0.0038], ["S", 0.001, 0.164, 0.1176], ["Mo", 0.5004, 0.8301, 0.061], ["S", 0.1691, 0.4979, 0.0039], ["S", 0.167, 0.497, 0.1176], ["Mo", 0.4993, 0.3295, 0.0616], ["S", 0.1666, 0.9965, 0.004], ["S", 0.1676, 0.9971, 0.1177], ["Mo", 0.6674, 0.6646, 0.0618], ["S", 0.3344, 0.3306, 0.0045], ["S", 0.3327, 0.3301, 0.1181], ["Mo", 0.8345, 0.9968, 0.061], ["S", 0.5013, 0.6634, 0.0046], ["S", 0.4999, 0.6642, 0.1183], ["Mo", 0.6671, 0.1628, 0.0602], ["S", 0.3346, 0.8298, 0.0038], ["S", 0.334, 0.8305, 0.1177], ["Mo", 0.8356, 0.4977, 0.0613], ["S", 0.4998, 0.1638, 0.004], ["S", 0.4985, 0.1609, 0.1169], ["Mo", 0.001, 0.8304, 0.0612], ["S", 0.6677, 0.497, 0.0062], ["S", 0.6676, 0.497, 0.1184], ["Mo", 0.0019, 0.3301, 0.0603], ["S", 0.6675, 0.9958, 0.004], ["S", 0.6678, 0.9977, 0.1176], ["In", 0.8158, 0.5631, 0.6253], ["O", 0.4279, 0.9401, 0.4484], ["O", 0.8698, 0.9674, 0.7663], ["Ta", 0.2019, 0.7574, 0.8071], ["Ta", 0.2947, 0.0256, 0.7289], ["O", 0.2627, 0.8946, 0.3532], ["Ta", 0.6473, 0.2415, 0.7855], ["In", 0.0041, 0.6631, 0.5047], ["O", 0.5571, 0.4897, 0.4158], ["O", 0.4993, 0.7074, 0.4413], ["Ta", 0.3794, 0.2962, 0.5625], ["O", 0.9546, 0.4561, 0.4817], ["Ta", 0.2401, 0.3444, 0.6888], ["O", 0.4541, 0.181, 0.4101], ["O", 0.8234, 0.0263, 0.2529], ["O", 0.3805, 0.3597, 0.6267], ["Ta", 0.3155, 0.6384, 0.5791], ["O", 0.6768, 0.351, 0.6492], ["O", 0.9328, 0.9916, 0.5186], ["O", 0.1266, 0.2219, 0.448], ["O", 0.9629, 0.8869, 0.3457], ["O", 0.3416, 0.6941, 0.3757], ["O", 0.5725, 0.8357, 0.8048], ["O", 0.595, 0.8132, 0.7149], ["O", 0.8666, 0.5975, 0.3924], ["O", 0.6296, 0.517, 0.8995], ["O", 0.421, 0.4902, 0.7131], ["O", 0.1461, 0.7236, 0.4428], ["O", 0.9011, 0.535, 0.5637], ["O", 0.7304, 0.3415, 0.3889], ["O", 0.929, 0.3024, 0.2156], ["O", 0.1748, 0.4661, 0.6776], ["O", 0.1115, 0.8725, 0.5288], ["O", 0.9493, 0.5433, 0.6764], ["O", 0.2061, 0.4479, 0.566], ["In", 0.062, 0.7909, 0.382], ["Ta", 0.8546, 0.4663, 0.3361], ["O", 0.2877, 0.8901, 0.6905], ["O", 0.6386, 0.7407, 0.3436], ["O", 0.8098, 0.1185, 0.7071], ["O", 0.3918, 0.5709, 0.3024], ["O", 0.0575, 0.6827, 0.8548], ["O", 0.3352, 0.7361, 0.5196], ["O", 0.9067, 0.109, 0.3391], ["O", 0.9452, 0.2299, 0.5134], ["O", 0.2299, 0.5247, 0.4572], ["O", 0.8585, 0.9217, 0.6619], ["Ta", 0.6224, 0.4891, 0.8307], ["In", 0.491, 0.1244, 0.4897], ["O", 0.0811, 0.9531, 0.4363], ["O", 0.1161, 0.2006, 0.2626], ["Ta", 0.0592, 0.3669, 0.4585], ["O", 0.4854, 0.6864, 0.6083], ["O", 0.8156, 0.3624, 0.7512], ["O", 0.6015, 0.395, 0.7639], ["O", 0.1256, 0.4024, 0.3023], ["In", 0.1686, 0.6598, 0.6917], ["In", 0.8506, 0.5777, 0.7417], ["O", 0.871, 0.2646, 0.6048], ["In", 0.7819, 0.1702, 0.3791], ["O", 0.7364, 0.4909, 0.2963], ["Ta", 0.7811, 0.0224, 0.4981], ["In", 0.568, 0.3234, 0.2613], ["In", 0.043, 0.249, 0.5836], ["O", 0.4753, 0.1999, 0.5625], ["O", 0.3329, 0.4333, 0.3744], ["O", 0.9801, 0.3396, 0.398], ["Ta", 0.1144, 0.0253, 0.5018], ["O", 0.0385, 0.6193, 0.3268], ["Ta", 0.7109, 0.4747, 0.4358], ["O", 0.0989, 0.9769, 0.7192], ["O", 0.2254, 0.1877, 0.3514], ["Ta", 0.7113, 0.9776, 0.7562], ["Ta", 0.984, 0.0517, 0.7048], ["In", 0.8068, 0.8967, 0.3089], ["O", 0.3327, 0.7653, 0.8571], ["In", 0.6496, 0.6568, 0.5267], ["In", 0.5378, 0.386, 0.6899], ["O", 0.7365, 0.6782, 0.5935], ["O", 0.4745, 0.4587, 0.5246], ["O", 0.3078, 0.7467, 0.2481], ["O", 0.5856, 0.0173, 0.3619], ["O", 0.7039, 0.1079, 0.8015], ["O", 0.1764, 0.1753, 0.556], ["O", 0.2674, 0.9483, 0.795], ["O", 0.4704, 0.1493, 0.3035], ["In", 0.3396, 0.2851, 0.4217], ["In", 0.836, 0.3107, 0.6752], ["O", 0.2791, 0.6729, 0.7613], ["Ta", 0.4786, 0.629, 0.3798], ["O", 0.6552, 0.8424, 0.5171], ["O", 0.4094, 0.3654, 0.2645], ["O", 0.846, 0.3016, 0.3086], ["In", 0.4518, 0.6457, 0.7639], ["In", 0.6624, 0.7447, 0.653], ["O", 0.1199, 0.2392, 0.739], ["O", 0.3397, 0.2075, 0.7031], ["O", 0.0625, 0.6945, 0.7565], ["In", 0.0273, 0.0707, 0.3887], ["O", 0.0864, 0.1843, 0.6495], ["O", 0.7207, 0.605, 0.6901], ["Ta", 0.3315, 0.7432, 0.4492], ["O", 0.319, 0.1683, 0.4884], ["O", 0.218, 0.6927, 0.6173], ["O", 0.8099, 0.0361, 0.4315], ["O", 0.801, 0.6238, 0.8111], ["O", 0.6732, 0.113, 0.5139], ["In", 0.808, 0.3269, 0.5396], ["O", 0.6177, 0.3052, 0.8455], ["O", 0.5013, 0.1185, 0.7447], ["O", 0.6594, 0.3401, 0.486], ["Ta", 0.9526, 0.2166, 0.2711], ["Ta", 0.4371, 0.0525, 0.3607], ["O", 0.4899, 0.5383, 0.817], ["In", 0.2258, 0.6292, 0.3081], ["Ta", 0.2632, 0.3366, 0.3057], ["O", 0.6809, 0.2985, 0.2085], ["O", 0.7964, 0.6307, 0.4813], ["H", 0.8455, 0.3133, 0.2119], ["H", 0.6251, 0.2102, 0.192], ["H", 0.4537, 0.6115, 0.2749], ["H", 0.2823, 0.8181, 0.246], ["H", 0.3113, 0.7272, 0.8896], ["H", 0.9625, 0.6607, 0.8458], ["H", 0.5244, 0.8446, 0.8331], ["H", 0.6567, 0.4712, 0.9234]]}, "structure_after_r2scan": {"lattice_angstrom": [[11.0, 0.0, 0.0], [-5.5, 9.526, 0.0], [0.0, 0.0, 27.362]], "sites_fractional": [["Mo", 0.1323, 0.5775, 0.0609], ["S", 0.7995, 0.2446, 0.0034], ["S", 0.7987, 0.2428, 0.1167], ["Mo", 0.2986, 0.9106, 0.0606], ["S", 0.9658, 0.5778, 0.0039], ["S", 0.9658, 0.577, 0.1183], ["Mo", 0.1323, 0.0776, 0.061], ["S", 0.7997, 0.7451, 0.0039], ["S", 0.7988, 0.7448, 0.118], ["Mo", 0.2995, 0.4113, 0.0608], ["S", 0.9662, 0.0775, 0.0037], ["S", 0.9658, 0.0783, 0.1181], ["Mo", 0.4656, 0.7445, 0.0607], ["S", 0.1331, 0.4114, 0.0037], ["S", 0.1328, 0.4109, 0.1178], ["Mo", 0.4652, 0.2441, 0.0608], ["S", 0.1316, 0.9105, 0.0039], ["S", 0.1325, 0.9108, 0.118], ["Mo", 0.6324, 0.5786, 0.0607], ["S", 0.2987, 0.2442, 0.0038], ["S", 0.2991, 0.2446, 0.1181], ["Mo", 0.7993, 0.9115, 0.0609], ["S", 0.4657, 0.578, 0.0036], ["S", 0.4659, 0.5783, 0.118], ["Mo", 0.632, 0.0774, 0.0603], ["S", 0.2986, 0.7439, 0.0036], ["S", 0.299, 0.7443, 0.1178], ["Mo", 0.7995, 0.4109, 0.0609], ["S", 0.4648, 0.0774, 0.0035], ["S", 0.4653, 0.0773, 0.1175], ["Mo", 0.9655, 0.744, 0.0611], ["S", 0.6326, 0.4108, 0.0044], ["S", 0.6323, 0.412, 0.1175], ["Mo", 0.9662, 0.2443, 0.0605], ["S", 0.6326, 0.9108, 0.0035], ["S", 0.6322, 0.9115, 0.1177], ["In", 0.8228, 0.589, 0.6256], ["O", 0.4369, 0.9674, 0.4471], ["O", 0.8806, 0.9969, 0.7659], ["Ta", 0.2106, 0.7803, 0.8056], ["Ta", 0.3056, 0.0507, 0.7274], ["O", 0.2728, 0.9219, 0.3551], ["Ta", 0.6561, 0.2677, 0.7854], ["In", 0.0155, 0.6876, 0.5052], ["O", 0.569, 0.517, 0.416], ["O", 0.5107, 0.7352, 0.4409], ["Ta", 0.3899, 0.3221, 0.562], ["O", 0.9677, 0.4808, 0.4832], ["Ta", 0.2502, 0.3719, 0.6878], ["O", 0.4684, 0.2105, 0.4125], ["O", 0.8338, 0.0536, 0.253], ["O", 0.3885, 0.3865, 0.6261], ["Ta", 0.3227, 0.6632, 0.5782], ["O", 0.6842, 0.3764, 0.6491], ["O", 0.9426, 0.0145, 0.519], ["O", 0.1385, 0.2471, 0.4493], ["O", 0.9729, 0.9124, 0.3461], ["O", 0.3529, 0.7203, 0.3754], ["O", 0.5859, 0.8619, 0.8053], ["O", 0.604, 0.8393, 0.7153], ["O", 0.8767, 0.6221, 0.3916], ["O", 0.6437, 0.5434, 0.9009], ["O", 0.4286, 0.5155, 0.7135], ["O", 0.1557, 0.7479, 0.443], ["O", 0.9066, 0.5609, 0.5638], ["O", 0.7432, 0.3684, 0.3886], ["O", 0.9396, 0.3292, 0.2155], ["O", 0.1852, 0.4926, 0.6736], ["O", 0.1234, 0.8973, 0.5294], ["O", 0.957, 0.5679, 0.6761], ["O", 0.2135, 0.4736, 0.5622], ["In", 0.0709, 0.8156, 0.382], ["Ta", 0.8655, 0.4915, 0.3347], ["O", 0.2979, 0.917, 0.6878], ["O", 0.652, 0.7656, 0.3436], ["O", 0.8168, 0.1438, 0.706], ["O", 0.4039, 0.5972, 0.3023], ["O", 0.0661, 0.714, 0.8528], ["O", 0.3479, 0.7623, 0.5188], ["O", 0.9188, 0.1353, 0.339], ["O", 0.9551, 0.2531, 0.5141], ["O", 0.2419, 0.5516, 0.456], ["O", 0.8676, 0.9451, 0.6625], ["Ta", 0.6327, 0.5157, 0.8324], ["In", 0.5031, 0.1514, 0.49], ["O", 0.0916, 0.9788, 0.437], ["O", 0.1281, 0.2252, 0.2632], ["Ta", 0.0727, 0.3922, 0.4598], ["O", 0.4899, 0.7117, 0.6094], ["O", 0.8249, 0.3877, 0.7511], ["O", 0.6131, 0.4236, 0.7644], ["O", 0.1389, 0.4284, 0.3024], ["In", 0.177, 0.6854, 0.6896], ["In", 0.8585, 0.6024, 0.7421], ["O", 0.882, 0.2915, 0.6051], ["In", 0.7944, 0.1965, 0.3792], ["O", 0.7483, 0.5117, 0.2928], ["Ta", 0.792, 0.047, 0.498], ["In", 0.5764, 0.3386, 0.2606], ["In", 0.0543, 0.2763, 0.584], ["O", 0.4892, 0.2297, 0.5632], ["O", 0.3459, 0.4597, 0.3744], ["O", 0.9921, 0.3635, 0.3998], ["Ta", 0.1249, 0.0495, 0.5024], ["O", 0.0494, 0.6444, 0.3261], ["Ta", 0.7221, 0.4999, 0.4354], ["O", 0.1086, 0.0013, 0.7199], ["O", 0.2364, 0.2139, 0.3528], ["Ta", 0.7208, 0.0053, 0.7558], ["Ta", 0.9948, 0.0766, 0.7048], ["In", 0.8186, 0.9233, 0.3085], ["O", 0.3369, 0.7746, 0.8545], ["In", 0.661, 0.6818, 0.5252], ["In", 0.5467, 0.4111, 0.6908], ["O", 0.7401, 0.7008, 0.5934], ["O", 0.4842, 0.4839, 0.5236], ["O", 0.3259, 0.782, 0.2501], ["O", 0.5981, 0.0422, 0.3627], ["O", 0.7114, 0.1332, 0.8014], ["O", 0.1865, 0.2005, 0.5565], ["O", 0.2818, 0.972, 0.793], ["O", 0.4813, 0.1772, 0.3084], ["In", 0.3509, 0.3121, 0.4226], ["In", 0.8428, 0.3358, 0.675], ["O", 0.2881, 0.6978, 0.7582], ["Ta", 0.4912, 0.6553, 0.3794], ["O", 0.6656, 0.8676, 0.5176], ["O", 0.4234, 0.3893, 0.2656], ["O", 0.8584, 0.3259, 0.3093], ["In", 0.4611, 0.6718, 0.7651], ["In", 0.6693, 0.7697, 0.6531], ["O", 0.1281, 0.2667, 0.7378], ["O", 0.3481, 0.233, 0.7027], ["O", 0.0715, 0.7193, 0.7551], ["In", 0.0379, 0.0963, 0.3891], ["O", 0.0967, 0.2072, 0.6492], ["O", 0.729, 0.631, 0.6902], ["Ta", 0.3419, 0.7689, 0.4481], ["O", 0.3297, 0.1936, 0.4899], ["O", 0.22, 0.716, 0.6144], ["O", 0.8226, 0.0597, 0.4316], ["O", 0.8101, 0.6505, 0.8116], ["O", 0.684, 0.1379, 0.5139], ["In", 0.8181, 0.3526, 0.54], ["O", 0.6244, 0.3298, 0.8454], ["O", 0.5125, 0.1469, 0.7431], ["O", 0.6733, 0.367, 0.4862], ["Ta", 0.9654, 0.2433, 0.2705], ["Ta", 0.4485, 0.0765, 0.3644], ["O", 0.4983, 0.562, 0.8177], ["In", 0.2374, 0.6551, 0.3074], ["Ta", 0.2763, 0.3617, 0.3059], ["O", 0.6729, 0.282, 0.2105], ["O", 0.8094, 0.6576, 0.4804], ["H", 0.8486, 0.3253, 0.21], ["H", 0.6286, 0.1804, 0.2087], ["H", 0.4684, 0.6353, 0.2753], ["H", 0.2926, 0.8474, 0.2462], ["H", 0.316, 0.7323, 0.8864], ["H", 0.9713, 0.6948, 0.8446], ["H", 0.5433, 0.8741, 0.8345], ["H", 0.6531, 0.4877, 0.9264]]}, "definitions": "The barrier for holes is the channel's valence edge less the insulator's, and that for electrons is the insulator's conduction edge less the channel's. By our own rule, the glass's valence edge passes over one filled level for every 20 anions, which in oxides usually puts it 0.2 to 0.7 eV under the highest, and with nitrogen can put it further. Its conduction edge passes over up to as many empty levels that are spread over fewer than ten atoms.", "run_times": ["r²SCAN and HSE06 on the channel in our DFT code, 2 runs (3 to 12 atoms): 8 to 30 s each on 16 vCPUs (AMD EPYC, Intel Xeon).", "melt, quench and vibrations of the glass with PET-MAD, 6 runs (108 atoms): 1,815 to 2,124 s each on 4 vCPUs (AMD EPYC).", "r²SCAN relaxation of the glass in our DFT code, 6 runs (108 atoms): 241 to 476 s each on 16 vCPUs (AMD EPYC).", "levels of the glass in our DFT code, once with HSE06 and twice with dielectric-dependent PBE0, 6 runs (108 atoms): 308 to 527 s each on 16 vCPUs (AMD EPYC, Intel Xeon).", "melt and quench of the film with PET-MAD, 16 runs (126 atoms): 1,960 to 2,379 s each on 4 vCPUs (AMD EPYC).", "relaxation of the sheet on the film with PET-MAD and D3, 16 runs (162 atoms): 306 to 633 s each on 4 vCPUs (AMD EPYC, Intel Xeon).", "r²SCAN+rVV10 relaxation of the stack in our DFT code, 16 runs (162 atoms): 56 to 187 s each on 16 vCPUs (AMD EPYC, Intel Xeon)."]}